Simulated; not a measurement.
{"formula": "Ba2CaWN4", "space_group": "Pmmn", "property": "band gap", "method": {"name": "HSE06, without phonons or spin–orbit coupling, but for the values that name the coupling", "program": "dft", "known_error": "In our tests on 150 semiconductors to which it gave 1 to 4 eV, HSE06 missed the measured gap by 0.3 eV on average, and was up to about 1 eV too narrow in ionic ones."}, "notes": ["HSE06's band edges were sought on its k-mesh, at points where the ground state's bands lie at or near their edges, and where its own levels pointed to a narrower gap. So a place that symmetry doesn't fix is usually taken from those bands, and is only rough.", "The change that spin–orbit coupling makes to the gap is from HSE06 made self-consistent with it.", "Coordinates of k are in the reciprocal axes of the conventional cell."], "values": {"band_gap_eV": 2.33, "gap_type": "indirect", "valence_top_at": "zone-boundary point k = (0, 0, 0.5)", "conduction_bottom_at": "Γ", "least_direct_gap_eV": 2.56, "least_direct_gap_at": "near k = (0, 0, 0.17)", "band_gap_with_spin_orbit_eV": 2.33, "least_direct_gap_with_spin_orbit_eV": 2.56}, "structure": {"origin_choice": 2, "cell": {"a": 6.203, "b": 7.76, "c": 6.457}, "sites": [["Ba", "4e", 0.25, 0.0031, 0.2346], ["Ca", "2a", 0.25, 0.25, 0.7723], ["W", "2b", 0.25, 0.75, 0.7974], ["N", "4e", 0.25, 0.5437, 0.6465], ["N", "4f", 0.5109, 0.25, 0.0248]], "relaxed_in": "r²SCAN", "starting_structure": "a calculated one from the Alexandria database"}, "ground_state": {"method": "r²SCAN", "program": "dft", "energy_above_hull_meV_per_atom": 63, "band_gap_eV": 1.7, "band_gap_with_spin_orbit_eV": 1.7, "magnetic_order": "none"}, "notes_on_the_results": {"notes": ["The remaining notes are on the crystal's structure and ground state.", "The crystal lies 63 meV per atom above another structure of this formula, one built by analogy with a form of Ba₂CaMoN₄, in space group Pbca.", "Another structure of this formula, a measured one (COD 8101305) in space group Fddd, lies 52 meV per atom below the crystal."]}, "run_times": {"this_property": ["HSE06 single point with band energies, 2 runs (16 atoms): 14 s (3×3×3 k-mesh, bands at 2 k-points) and 22 s (36 k-points, bands at 5 k-points) on 16 vCPUs (AMD EPYC).", "HSE06+SOC single point with band energies (16 atoms, 3×3×3 k-mesh, bands at 2 k-points): 46 s on 32 vCPUs (AMD EPYC).", "Together these used 34 vCPU-minutes."]}}